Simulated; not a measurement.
{"material": "InP/MgSe₀.₈₁₂₅Te₀.₁₈₇₅ on InP(110)", "family": "junctions between semiconductors of different families", "design": {"substrate": "InP", "face": "110", "first": "InP", "second": "MgSe0.8125Te0.1875"}, "junction": "InP/MgSe₀.₈₁₂₅Te₀.₁₈₇₅ on InP(110)", "substrate": "InP", "face": "110", "method": "VASP. Each layer is strained to the substrate's lattice and relaxed in r²SCAN+rVV10. Its band edges are HSE06's, plus the shift that spin–orbit coupling gives the valence edge in r²SCAN. A superlattice of the two, relaxed in r²SCAN, lines them up. An alloy's conduction edge is the centre of its lowest unfolded valley. Its valence edge comes from the centre of its cell's three top levels, split again by the standard three-band formula, with its parents' calculated splitting under this strain and the cell's own strength of spin–orbit coupling.", "check_against_measurements": {"summary": "Against 14 measured junctions between families, the barrier for holes missed by 0.38 eV on average and by up to 0.75. Ten have germanium or its tin alloy as one side, six of them from one laboratory, and all ten steps came out too large in size. Only two join a III–V to a II–VI, and both came out about 0.2 eV too small. The other two, with silicon and copper chloride, came out 0.6 eV too small, and silicon-rich layers were left out of these rules after that was seen. Ten were measured on (001), where the offset depends on the interface's make-up, and all were calculated on (110). Barriers for electrons missed by 0.34 on average, their changes were no better than predicting none, and the gaps weren't scored.", "properties": {"barrier for holes": {"bar": "missed, with values 0.38 eV off on average against a bar of 0.34, though its error in a change is 0.17 where predicting no change has 0.49", "least_change_taken_as_resolved": "0.65 eV"}}, "failed": {"barrier for electrons": "an error in a change of 0.34 eV, against a bar of 0.17 and 0.33 for predicting no change"}}, "limits": "The atoms are at rest and the interfaces abrupt. Each layer is taken as coherent and uniform, whether or not it could be grown so. This method's gaps are mostly too small, by up to about 0.3 eV in cubic III–V compounds, 0.5 in cubic II–VI ones and 0.9 in ZnO, so it can close a narrow gap that is really open. Real interfaces between families mix and dope each other, which is left out. Against the centre of the top levels in cells of 256 atoms, in r²SCAN without spin–orbit coupling, an alloy's valence edge was mostly within 0.04 eV, but up to 0.12 too low in alloys of very unlike anions, whose highest, partly localised level lay up to 0.18 above it. The small cell also mixes the valleys, so the conduction edge can lie 0.3 eV above the cell's lowest level, and is then uncertain by about 0.1.", "definition": "A barrier is the step in energy that a carrier meets in passing from the first layer into the second, as the mean of the superlattice's two interfaces. For electrons it is the second layer's conduction edge less the first's, and for holes the first layer's valence edge less the second's.", "barriers_eV": {"HSE06": {"electrons": 0.822, "holes": 0.85}, "HSE06 with spin–orbit coupling": {"electrons": 0.822, "holes": 0.748}}, "alignment_as_calculated": "of type I, with both carriers in the first layer", "first_layer": {"material": "InP", "cell": "four atoms", "unstrained_a_by_Vegards_law_A": 5.885, "mean_strain_in_plane_percent": 0.0, "strain_along_growth_axis_percent": -0.0, "mean_tensile_stress_in_plane_GPa": -0.0, "mean_bond_lengths_A": {"In–P": 2.548}, "band_gap_eV": {"HSE06": 1.411, "HSE06 with spin–orbit coupling": 1.384}, "HSE06_valleys_above_conduction_edge_eV": {"Γ": [0.0], "L": [0.81, 0.81, 0.81, 0.81], "X": [0.97, 0.97, 0.97], "Δ": [1.04, 1.04, 1.04]}, "r2SCAN_splitting_of_top_two_valence_bands_eV": 0.0, "structure_before_relaxing": {"cell_A": [[4.161, 0.0, 0.0], [0.0, 5.885, 0.0], [0.0, 0.0, 4.161]], "symbols": ["In", "P", "In", "P"], "positions_A": [[0.0, 0.0, 1.04], [0.0, 1.471, 3.121], [2.081, 2.942, 3.121], [2.081, 4.414, 1.04]]}, "structure_after_relaxing": {"cell_A": [[4.161, 0.0, 0.0], [0.0, 5.885, 0.0], [0.0, 0.0, 4.161]], "symbols": ["In", "P", "In", "P"], "positions_A": [[0.0, 0.0, 1.04], [0.0, 1.471, 3.121], [2.081, 2.942, 3.121], [2.081, 4.414, 1.04]]}}, "second_layer": {"material": "MgSe0.8125Te0.1875", "cell": "one special quasirandom structure of 32 atoms", "unstrained_a_by_Vegards_law_A": 6.031, "mean_strain_in_plane_percent": -2.42, "strain_along_growth_axis_percent": 2.25, "mean_tensile_stress_in_plane_GPa": -1.8, "mean_bond_lengths_A": {"Mg–Se": 2.56, "Mg–Te": 2.732}, "band_gap_eV": {"HSE06": 3.084, "HSE06 with spin–orbit coupling": 2.955}, "HSE06_valleys_above_conduction_edge_eV": {"Γ": [0.0], "X": [0.55, 0.55, 0.43], "Δ": [0.72, 0.72, 0.62], "L": [1.58, 1.58, 1.33, 1.33]}, "splitting_of_top_two_valence_bands_from_its_parents_under_this_strain_eV": 0.143, "small_cells_own_highest_level_above_the_valence_edge_eV": 0.253, "structure_before_relaxing": {"cell_A": [[8.323, 0.0, 0.0], [0.0, 11.77, 0.0], [0.0, 0.0, 8.655]], "symbols": ["Mg", "Se", "Mg", "Se", "Mg", "Se", "Mg", "Se", "Mg", "Se", "Mg", "Se", "Mg", "Se", "Mg", "Te", "Mg", "Se", "Mg", "Se", "Mg", "Se", "Mg", "Te", "Mg", "Se", "Mg", "Se", "Mg", "Se", "Mg", "Te"], "positions_A": [[0.0, 0.0, 1.082], [0.0, 1.471, 3.246], [2.081, 2.942, 3.246], [2.081, 4.414, 1.082], [0.0, 0.0, 5.41], [0.0, 1.471, 7.574], [2.081, 2.942, 7.574], [2.081, 4.414, 5.41], [0.0, 5.885, 1.082], [0.0, 7.356, 3.246], [2.081, 8.828, 3.246], [2.081, 10.299, 1.082], [0.0, 5.885, 5.41], [0.0, 7.356, 7.574], [2.081, 8.828, 7.574], [2.081, 10.299, 5.41], [4.161, 0.0, 1.082], [4.161, 1.471, 3.246], [6.242, 2.942, 3.246], [6.242, 4.414, 1.082], [4.161, 0.0, 5.41], [4.161, 1.471, 7.574], [6.242, 2.942, 7.574], [6.242, 4.414, 5.41], [4.161, 5.885, 1.082], [4.161, 7.356, 3.246], [6.242, 8.828, 3.246], [6.242, 10.299, 1.082], [4.161, 5.885, 5.41], [4.161, 7.356, 7.574], [6.242, 8.828, 7.574], [6.242, 10.299, 5.41]]}, "structure_after_relaxing": {"cell_A": [[8.323, 0.0, 0.0], [0.0, 11.77, 0.0], [0.0, 0.0, 8.721]], "symbols": ["Mg", "Se", "Mg", "Se", "Mg", "Se", "Mg", "Se", "Mg", "Se", "Mg", "Se", "Mg", "Se", "Mg", "Te", "Mg", "Se", "Mg", "Se", "Mg", "Se", "Mg", "Te", "Mg", "Se", "Mg", "Se", "Mg", "Se", "Mg", "Te"], "positions_A": [[0.006, -0.017, 1.088], [0.03, 1.478, 3.191], [2.08, 3.007, 3.217], [2.081, 4.401, 1.07], [0.0, 0.257, 5.45], [0.031, 1.478, 7.708], [2.081, 3.008, 7.638], [2.081, 4.363, 5.431], [0.002, 5.865, 1.089], [0.011, 7.292, 3.223], [2.081, 8.781, 3.159], [2.081, 10.273, 1.097], [0.112, 5.982, 5.449], [0.01, 7.29, 7.676], [2.081, 8.773, 7.764], [2.08, 10.271, 5.462], [4.155, -0.016, 1.089], [4.131, 1.478, 3.191], [6.242, 2.896, 3.155], [6.242, 4.406, 1.107], [4.16, 0.257, 5.45], [4.131, 1.479, 7.708], [6.242, 2.895, 7.787], [6.243, 4.36, 5.468], [4.16, 5.865, 1.089], [4.15, 7.292, 3.223], [6.242, 8.771, 3.164], [6.242, 10.273, 1.089], [4.051, 5.981, 5.448], [4.152, 7.29, 7.676], [6.242, 8.77, 7.737], [6.241, 10.282, 5.45]]}}, "superlattice_before_relaxing": {"cell_A": [[8.323, 0.0, 0.0], [0.0, 11.77, 0.0], [0.0, 0.0, 34.088]], "symbols": ["In", "P", "In", "P", "In", "P", "In", "P", "In", "P", "In", "P", "In", "P", "In", "P", "In", "P", "In", "P", "In", "P", "In", "P", "In", "P", "In", "P", "In", "P", "In", "P", "In", "P", "In", "P", "In", "P", "In", "P", "In", "P", "In", "P", "In", "P", "In", "P", "In", "P", "In", "P", "In", "P", "In", "P", "In", "P", "In", "P", "In", "P", "In", "P", "Mg", "Se", "Mg", "Se", "Mg", "Se", "Mg", "Se", "Mg", "Se", "Mg", "Se", "Mg", "Se", "Mg", "Te", "Mg", "Se", "Mg", "Se", "Mg", "Se", "Mg", "Te", "Mg", "Se", "Mg", "Se", "Mg", "Se", "Mg", "Te", "Mg", "Se", "Mg", "Se", "Mg", "Se", "Mg", "Se", "Mg", "Se", "Mg", "Se", "Mg", "Se", "Mg", "Te", "Mg", "Se", "Mg", "Se", "Mg", "Se", "Mg", "Te", "Mg", "Se", "Mg", "Se", "Mg", "Se", "Mg", "Te"], "positions_A": [[0.0, 0.0, 1.04], [0.0, 1.471, 3.121], [2.081, 2.942, 3.121], [2.081, 4.414, 1.04], [0.0, 0.0, 5.202], [0.0, 1.471, 7.282], [2.081, 2.942, 7.282], [2.081, 4.414, 5.202], [0.0, 0.0, 9.363], [0.0, 1.471, 11.444], [2.081, 2.942, 11.444], [2.081, 4.414, 9.363], [0.0, 0.0, 13.524], [0.0, 1.471, 15.605], [2.081, 2.942, 15.605], [2.081, 4.414, 13.524], [0.0, 5.885, 1.04], [0.0, 7.356, 3.121], [2.081, 8.828, 3.121], [2.081, 10.299, 1.04], [0.0, 5.885, 5.202], [0.0, 7.356, 7.282], [2.081, 8.828, 7.282], [2.081, 10.299, 5.202], [0.0, 5.885, 9.363], [0.0, 7.356, 11.444], [2.081, 8.828, 11.444], [2.081, 10.299, 9.363], [0.0, 5.885, 13.524], [0.0, 7.356, 15.605], [2.081, 8.828, 15.605], [2.081, 10.299, 13.524], [4.161, 0.0, 1.04], [4.161, 1.471, 3.121], [6.242, 2.942, 3.121], [6.242, 4.414, 1.04], [4.161, 0.0, 5.202], [4.161, 1.471, 7.282], [6.242, 2.942, 7.282], [6.242, 4.414, 5.202], [4.161, 0.0, 9.363], [4.161, 1.471, 11.444], [6.242, 2.942, 11.444], [6.242, 4.414, 9.363], [4.161, 0.0, 13.524], [4.161, 1.471, 15.605], [6.242, 2.942, 15.605], [6.242, 4.414, 13.524], [4.161, 5.885, 1.04], [4.161, 7.356, 3.121], [6.242, 8.828, 3.121], [6.242, 10.299, 1.04], [4.161, 5.885, 5.202], [4.161, 7.356, 7.282], [6.242, 8.828, 7.282], [6.242, 10.299, 5.202], [4.161, 5.885, 9.363], [4.161, 7.356, 11.444], [6.242, 8.828, 11.444], [6.242, 10.299, 9.363], [4.161, 5.885, 13.524], [4.161, 7.356, 15.605], [6.242, 8.828, 15.605], [6.242, 10.299, 13.524], [0.006, 11.753, 17.734], [0.03, 1.478, 19.836], [2.08, 3.007, 19.863], [2.081, 4.401, 17.715], [0.0, 0.257, 22.096], [0.031, 1.478, 24.353], [2.081, 3.008, 24.283], [2.081, 4.363, 22.076], [0.002, 5.865, 17.734], [0.011, 7.292, 19.868], [2.081, 8.781, 19.804], [2.081, 10.273, 17.742], [0.112, 5.982, 22.094], [0.01, 7.29, 24.322], [2.081, 8.773, 24.409], [2.08, 10.271, 22.107], [4.155, 11.754, 17.734], [4.131, 1.478, 19.836], [6.242, 2.896, 19.8], [6.242, 4.406, 17.752], [4.16, 0.257, 22.096], [4.131, 1.479, 24.353], [6.242, 2.895, 24.433], [6.243, 4.36, 22.114], [4.16, 5.865, 17.734], [4.15, 7.292, 19.868], [6.242, 8.771, 19.81], [6.242, 10.273, 17.734], [4.051, 5.981, 22.094], [4.152, 7.29, 24.321], [6.242, 8.77, 24.382], [6.241, 10.282, 22.095], [0.006, 11.753, 26.455], [0.03, 1.478, 28.557], [2.08, 3.007, 28.584], [2.081, 4.401, 26.437], [0.0, 0.257, 30.817], [0.031, 1.478, 33.075], [2.081, 3.008, 33.005], [2.081, 4.363, 30.798], [0.002, 5.865, 26.456], [0.011, 7.292, 28.589], [2.081, 8.781, 28.525], [2.081, 10.273, 26.463], [0.112, 5.982, 30.815], [0.01, 7.29, 33.043], [2.081, 8.773, 33.131], [2.08, 10.271, 30.828], [4.155, 11.754, 26.455], [4.131, 1.478, 28.558], [6.242, 2.896, 28.522], [6.242, 4.406, 26.473], [4.16, 0.257, 30.817], [4.131, 1.479, 33.075], [6.242, 2.895, 33.154], [6.243, 4.36, 30.835], [4.16, 5.865, 26.456], [4.15, 7.292, 28.589], [6.242, 8.771, 28.531], [6.242, 10.273, 26.455], [4.051, 5.981, 30.815], [4.152, 7.29, 33.043], [6.242, 8.77, 33.104], [6.241, 10.282, 30.816]]}, "superlattice_after_relaxing": {"cell_A": [[8.323, 0.0, 0.0], [0.0, 11.77, 0.0], [0.0, 0.0, 34.088]], "symbols": ["In", "P", "In", "P", "In", "P", "In", "P", "In", "P", "In", "P", "In", "P", "In", "P", "In", "P", "In", "P", "In", "P", "In", "P", "In", "P", "In", "P", "In", "P", "In", "P", "In", "P", "In", "P", "In", "P", "In", "P", "In", "P", "In", "P", "In", "P", "In", "P", "In", "P", "In", "P", "In", "P", "In", "P", "In", "P", "In", "P", "In", "P", "In", "P", "Mg", "Se", "Mg", "Se", "Mg", "Se", "Mg", "Se", "Mg", "Se", "Mg", "Se", "Mg", "Se", "Mg", "Te", "Mg", "Se", "Mg", "Se", "Mg", "Se", "Mg", "Te", "Mg", "Se", "Mg", "Se", "Mg", "Se", "Mg", "Te", "Mg", "Se", "Mg", "Se", "Mg", "Se", "Mg", "Se", "Mg", "Se", "Mg", "Se", "Mg", "Se", "Mg", "Te", "Mg", "Se", "Mg", "Se", "Mg", "Se", "Mg", "Te", "Mg", "Se", "Mg", "Se", "Mg", "Se", "Mg", "Te"], "positions_A": [[0.004, -0.058, 1.131], [-0.002, 1.515, 3.127], [2.081, 2.986, 3.102], [2.081, 4.401, 0.991], [0.0, 0.043, 5.215], [0.0, 1.512, 7.299], [2.081, 2.986, 7.291], [2.081, 4.449, 5.199], [0.0, 0.041, 9.384], [0.001, 1.508, 11.471], [2.081, 2.984, 11.464], [2.081, 4.452, 9.379], [0.001, 0.052, 13.57], [-0.002, 1.449, 15.693], [2.081, 2.87, 15.532], [2.081, 4.458, 13.55], [0.006, 5.821, 1.154], [-0.002, 7.411, 3.133], [2.081, 8.882, 3.136], [2.081, 10.288, 1.025], [0.001, 5.927, 5.213], [0.001, 7.394, 7.299], [2.081, 8.867, 7.302], [2.081, 10.34, 5.225], [0.0, 5.925, 9.384], [0.0, 7.39, 11.471], [2.081, 8.865, 11.458], [2.081, 10.339, 9.381], [0.0, 5.936, 13.571], [-0.001, 7.347, 15.685], [2.081, 8.766, 15.506], [2.081, 10.349, 13.532], [4.157, -0.058, 1.131], [4.163, 1.515, 3.127], [6.242, 2.992, 3.136], [6.242, 4.411, 1.039], [4.161, 0.043, 5.215], [4.161, 1.512, 7.299], [6.242, 2.983, 7.302], [6.242, 4.453, 5.224], [4.161, 0.041, 9.384], [4.161, 1.508, 11.471], [6.242, 2.981, 11.457], [6.242, 4.454, 9.381], [4.16, 0.052, 13.57], [4.164, 1.449, 15.693], [6.242, 2.873, 15.504], [6.242, 4.462, 13.533], [4.156, 5.821, 1.154], [4.163, 7.411, 3.133], [6.242, 8.891, 3.117], [6.242, 10.29, 0.993], [4.161, 5.927, 5.213], [4.161, 7.394, 7.299], [6.242, 8.867, 7.297], [6.242, 10.34, 5.216], [4.161, 5.925, 9.384], [4.161, 7.39, 11.471], [6.242, 8.865, 11.46], [6.242, 10.338, 9.38], [4.161, 5.936, 13.571], [4.163, 7.347, 15.685], [6.242, 8.774, 15.52], [6.242, 10.35, 13.537], [0.006, 11.774, 17.745], [0.031, 1.46, 19.866], [2.081, 2.982, 19.912], [2.081, 4.381, 17.759], [-0.002, 0.21, 22.099], [0.029, 1.452, 24.338], [2.081, 2.977, 24.284], [2.081, 4.359, 22.099], [0.005, 5.879, 17.715], [0.017, 7.252, 19.877], [2.081, 8.738, 19.775], [2.081, 10.267, 17.729], [0.102, 5.968, 22.101], [0.013, 7.267, 24.321], [2.081, 8.752, 24.382], [2.081, 10.233, 22.074], [4.155, 11.774, 17.745], [4.13, 1.46, 19.867], [6.242, 2.868, 19.766], [6.242, 4.389, 17.713], [4.163, 0.21, 22.099], [4.132, 1.452, 24.339], [6.242, 2.87, 24.392], [6.242, 4.339, 22.078], [4.157, 5.879, 17.715], [4.144, 7.252, 19.877], [6.242, 8.704, 19.801], [6.242, 10.265, 17.761], [4.06, 5.968, 22.101], [4.148, 7.267, 24.321], [6.242, 8.733, 24.371], [6.242, 10.234, 22.078], [0.013, 11.733, 26.436], [0.029, 1.449, 28.537], [2.081, 2.974, 28.578], [2.081, 4.362, 26.433], [-0.002, 0.197, 30.772], [0.028, 1.477, 33.005], [2.081, 3.028, 32.99], [2.081, 4.351, 30.764], [0.008, 5.827, 26.436], [0.013, 7.261, 28.555], [2.081, 8.748, 28.483], [2.081, 10.249, 26.434], [0.102, 5.956, 30.772], [0.015, 7.285, 32.991], [2.081, 8.791, 33.128], [2.081, 10.225, 30.787], [4.148, 11.733, 26.436], [4.132, 1.449, 28.537], [6.242, 2.867, 28.478], [6.242, 4.375, 26.436], [4.163, 0.197, 30.772], [4.134, 1.477, 33.005], [6.242, 2.914, 33.143], [6.242, 4.329, 30.791], [4.153, 5.827, 26.436], [4.148, 7.261, 28.555], [6.242, 8.726, 28.487], [6.242, 10.253, 26.431], [4.06, 5.956, 30.772], [4.146, 7.284, 32.991], [6.242, 8.766, 33.101], [6.242, 10.226, 30.775]]}, "run_times": ["r²SCAN+rVV10 relaxation of a strained layer in VASP, 2 runs (4 to 32 atoms): 53 to 3,630 s each on 16 vCPUs (Intel Xeon).", "r²SCAN and HSE06 levels of a strained layer in VASP, 2 runs (4 to 32 atoms): 90 to 1,929 s each on 16 vCPUs (Intel Xeon).", "r²SCAN levels of a strained layer, without and with spin–orbit coupling, in VASP, 2 runs (4 to 32 atoms): 52 to 725 s each on 16 vCPUs (AMD EPYC, Intel Xeon).", "r²SCAN relaxation of the superlattice in VASP (128 atoms): 1,754 s on 60 vCPUs (Intel Xeon)."]}